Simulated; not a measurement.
{"formula": "CaLa2Co9", "space_group": "R-3m", "property": "Bader charges", "method": {"name": "r²SCAN, with Bader's analysis of the density", "program": "our DFT code", "known_error": "In our tests on over 100 crystals, our DFT code's and VASP's mean charges of an element differed by 0.01 e in the median, and by about 0.3 e at most, in perchlorates, where our DFT code's match a calculation with all the electrons."}, "notes": ["Sites are numbered by element in the order of the structure's list, and are given only where an element's atoms differ by 0.05 e or more.", "A Bader charge is not an oxidation state: in a salt it's usually smaller, and in an alloy it also counts how the atoms share the space.", "Our own script averages the atoms' charges, and gives any maximum of the density on a bond between two like atoms of a non-metal or metalloid to those atoms.", "Electrons between the atoms, as in an electride, count as an atom's unless the density has a maximum there.", "The remaining notes are on the crystal's structure and ground state.", "r²SCAN puts the magnetic metals Cr, Fe and Co too low in energy beside many of their compounds, so one that has been made can seem unstable, most of all where that element is among its competing phases.", "r²SCAN can give a metal moments that are too large, or that the real one lacks, and can choose the wrong order."], "values": {"mean_charges_e": {"Ca": 1.34, "La": 1.12, "Co": -0.4}, "charges_of_unlike_sites_e": {"Co1": -0.55, "Co2": -0.25, "Co3": -0.42}, "mean_basin_volumes_Å3": {"Ca": 12.5, "La": 20.1, "Co": 14.8}}, "structure": {"cell": {"a": 5.132, "c": 24.446}, "sites": [["Ca", "3a", 0, 0, 0], ["La", "6c", 0, 0, 0.1423], ["Co", "3b", 0, 0, 0.5], ["Co", "6c", 0, 0, 0.3273], ["Co", "18h", 0.156, 0.844, 0.4103]], "relaxed_in": "r²SCAN", "starting_structure": "a calculated one from the Alexandria database"}, "ground_state": {"method": "r²SCAN", "program": "our DFT code", "energy_above_hull_meV_per_atom": 109, "magnetic_order": "ferromagnetic"}, "run_times": {"this_property": ["Our DFT code, r²SCAN single point with Bader charges (12 atoms, 512 k-points, spin-polarised): 80 s on 16 vCPUs (Intel Xeon)."]}}